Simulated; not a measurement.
{"formula": "K4MnF6", "space_group": "R-3c", "property": "Bader charges", "method": {"name": "r²SCAN+U (U = 1.7 eV on Mn), with Bader's analysis of the density", "program": "our DFT code", "known_error": "In our tests on over 100 crystals, our DFT code's and VASP's mean charges of an element differed by 0.01 e in the median, and by about 0.3 e at most, in perchlorates, where our DFT code's match a calculation with all the electrons."}, "notes": ["A Bader charge is not an oxidation state: in a salt it's usually smaller, and in an alloy it also counts how the atoms share the space.", "Our own script averages the atoms' charges, and gives any maximum of the density on a bond between two like atoms of a non-metal or metalloid to those atoms.", "The remaining notes are on the crystal's structure and ground state.", "In our tests on five chlorides and bromides, the gap in r²SCAN with a U was up to 1.5 eV too narrow. We have tested no fluoride, whose gap may be several eV too narrow.", "r²SCAN+U can choose the wrong magnetic order, or give one to a crystal that really has none."], "caution": "The crystal's structure or ground state is in some doubt; see the notes after the results.", "structure": {"cell": {"a": 10.122, "c": 12.628}, "sites": [["K", "6a", 0, 0, 0.25], ["K", "18e", 0.3647, 0, 0.25], ["Mn", "6b", 0, 0, 0], ["F", "36f", 0.025, 0.1821, 0.4019]], "relaxed_in": "r²SCAN+U (U = 1.7 eV on Mn)", "starting_structure": "a calculated one from the Alexandria database"}, "values": {"mean_charges_e": {"K": 0.88, "Mn": 1.6, "F": -0.86}, "mean_basin_volumes_Å3": {"K": 19.2, "Mn": 9.6, "F": 16.3}}, "ground_state": {"method": "r²SCAN+U", "program": "our DFT code", "energy_above_hull_meV_per_atom": 8, "magnetic_order": "ferromagnetic", "kind_of_order_is_decided_in_this_method": false}, "notes_on_the_results": {"notes": ["The remaining notes are on the crystal's structure and ground state.", "The magnetic order is undecided, since the lowest states are too close to rank with confidence.", "The gap depends on the order: in r²SCAN+U and on the same k-points, another state, with opposed spins and no net moment, has a gap that is 0.13 eV wider."]}, "run_times": {"this_property": ["Our DFT code, r²SCAN+U single point with Bader charges (22 atoms, 108 k-points, spin-polarised): 29 s on 16 vCPUs (Intel Xeon)."]}}